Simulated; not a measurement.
{"formula": "Tl3SrZn2F9", "space_group": "P-3m1", "property": "Bader charges", "method": {"name": "r²SCAN, with Bader's analysis of the density", "program": "our DFT code", "known_error": "In our tests on over 100 crystals, our DFT code's and VASP's mean charges of an element differed by 0.01 e in the median, and by about 0.3 e at most, in perchlorates, where our DFT code's match a calculation with all the electrons."}, "notes": ["A Bader charge is not an oxidation state: in a salt it's usually smaller, and in an alloy it also counts how the atoms share the space.", "Our own script averages the atoms' charges, and gives any maximum of the density on a bond between two like atoms of a non-metal or metalloid to those atoms.", "The values leave out spin–orbit coupling.", "The remaining notes are on the crystal's structure and ground state.", "Without spin–orbit coupling, the gap in r²SCAN of a halide of Tl or Pb is typically about 10% too narrow.", "With spin–orbit coupling a gap in r²SCAN is usually too narrow, so it needn't be nearer the real one than the gap without."], "structure": {"cell": {"a": 5.996, "c": 7.734}, "sites": [["Tl", "1a", 0, 0, 0], ["Tl", "2d", "1/3", "2/3", 0.2876], ["Sr", "1b", 0, 0, 0.5], ["Zn", "2d", "1/3", "2/3", 0.8432], ["F", "3e", 0.5, 0, 0], ["F", "6i", 0.1746, 0.8254, 0.6996]], "relaxed_in": "r²SCAN", "starting_structure": "a calculated one from the Alexandria database"}, "values": {"mean_charges_e": {"Tl": 0.87, "Sr": 1.7, "Zn": 1.51, "F": -0.82}, "mean_basin_volumes_Å3": {"Tl": 27.2, "Sr": 16.2, "Zn": 8.5, "F": 14.0}}, "ground_state": {"method": "r²SCAN", "program": "our DFT code", "energy_above_hull_meV_per_atom": 32, "magnetic_order": "none"}, "run_times": {"this_property": ["Our DFT code, r²SCAN single point with Bader charges (15 atoms, 240 k-points): 27 s on 4 vCPUs (Intel Xeon)."]}}